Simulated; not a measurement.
{"formula": "CaAu3Al7", "space_group": "R-3c", "property": "phonon spectrum", "method": {"name": "harmonic phonons by finite displacements in r²SCAN", "program": "The DFT code for the forces and phonopy 4.13 for the interpolation, with our own scripts for the force constants and sums", "known_error": "In our tests on crystals that r²SCAN makes metals without moments, the entropy at 298 K was typically 2% from the measured one and at worst 13% too low (13 crystals), the highest optical frequency at Γ, without any longitudinal shift, typically 4% and at worst 14% (14), and the zone's boundary wasn't tested."}, "notes": ["The force constants are from frozen waves at 4 distinct wavevectors, on a superlattice that is at least 16 Å across.", "The electrons are smeared by 0.15 eV, which weakens any anomaly that comes from the Fermi surface.", "The sums over the modes are given whether or not the crystal survives to each temperature, and leave out anharmonicity, thermal expansion and the electrons' part.", "The k-points can move a metal's low modes far: in our tests a denser mesh raised one by half in one metal, and made a large imaginary one real in another.", "An instability that the Fermi surface causes between the calculated wavevectors could be missed, as could a weak one to a uniform strain.", "The Debye temperature is that of a Debye spectrum with the same mean frequency, and can lie far from the usual one, which rests on the sound waves.", "The dispersion's lines are in the reciprocal axes of the conventional cell, and run from Γ up to the wave that doubles the primitive cell. A point with * is interpolated, which is least sure for the lowest branches, and can make a real mode imaginary.", "Wavevectors q are in the reciprocal axes of the conventional cell.", "The values leave out spin–orbit coupling."], "structure": {"cell": {"a": 8.05, "c": 21.233}, "sites": [["Ca", "6b", 0, 0, 0], ["Au", "18e", 0.3254, 0, 0.25], ["Al", "6a", 0, 0, 0.25], ["Al", "36f", 0.0098, 0.2048, 0.1377]], "relaxed_in": "r²SCAN", "starting_structure": "a calculated one from the Materials Cloud three-dimensional crystals database, as copied in the data set Massive Atomic Diversity"}, "values": {"has_imaginary_modes": false, "highest_frequency_cm-1": 355, "optical_frequencies_at_gamma_cm-1": [76, 76, 87, 87, 87, 90, 92, 92, 94, 94, 94, 99, 106, 106, 125, 130, 130, 139, 139, 157, 157, 163, 165, 172, 172, 172, 176, 176, 180, 185, 185, 216, 216, 219, 236, 236, 236, 236, 247, 257, 257, 264, 264, 268, 268, 269, 276, 278, 279, 287, 287, 295, 295, 295, 300, 305, 305, 315, 323, 335, 335, 351, 351], "frequencies_at_zone_boundary_cm-1": {"q = (0, 0, 3/2)": [61, 61, 61, 61, 80, 80, 85, 85, 85, 85, 97, 97, 97, 97, 99, 99, 107, 107, 139, 139, 139, 139, 160, 160, 160, 160, 166, 166, 184, 184, 184, 184, 187, 187, 212, 212, 234, 234, 234, 234, 236, 236, 258, 258, 258, 258, 258, 258, 283, 283, 283, 283, 283, 283, 294, 294, 297, 297, 297, 297, 325, 325, 351, 351, 351, 351], "q = (1/2, 0, 1/2)": [61, 61, 65, 65, 76, 76, 79, 79, 86, 86, 87, 87, 90, 90, 104, 104, 111, 111, 134, 134, 147, 147, 152, 152, 161, 161, 168, 168, 171, 171, 181, 181, 186, 186, 214, 214, 232, 232, 234, 234, 238, 238, 259, 259, 264, 264, 271, 271, 276, 276, 277, 277, 282, 282, 288, 288, 294, 294, 298, 298, 328, 328, 346, 346, 350, 350], "q = (0, 1/2, 1)": [62, 64, 65, 71, 75, 76, 79, 80, 83, 89, 89, 93, 94, 94, 95, 106, 112, 113, 134, 137, 139, 152, 153, 159, 159, 160, 164, 171, 172, 174, 177, 184, 190, 191, 208, 216, 228, 233, 234, 236, 238, 248, 252, 256, 259, 262, 269, 271, 272, 276, 278, 282, 283, 283, 290, 292, 293, 294, 299, 299, 326, 337, 343, 345, 348, 355]}, "dispersion_cm-1": {"(ζ, 0, 0)": {"ζ = 0": [0, 0, 0, 76, 76, 87, 87, 87, 90, 92, 92, 94, 94, 94, 99, 106, 106, 125, 130, 130, 139, 139, 157, 157, 163, 165, 172, 172, 172, 176, 176, 180, 185, 185, 216, 216, 219, 236, 236, 236, 236, 247, 257, 257, 264, 264, 268, 268, 269, 276, 277, 279, 287, 287, 295, 295, 295, 300, 305, 305, 315, 323, 335, 335, 351, 351], "ζ = 3/4*": [52, 53, 73, 73, 75, 78, 82, 82, 84, 86, 88, 91, 94, 96, 97, 105, 107, 115, 132, 138, 140, 143, 156, 159, 163, 165, 167, 168, 171, 178, 180, 184, 185, 190, 211, 215, 229, 234, 234, 236, 236, 243, 252, 259, 260, 263, 264, 268, 276, 279, 281, 283, 283, 285, 289, 293, 294, 295, 297, 299, 326, 329, 344, 349, 351, 352], "ζ = 3/2": [62, 64, 65, 71, 75, 76, 79, 80, 83, 89, 89, 93, 94, 94, 95, 106, 112, 113, 134, 137, 139, 152, 153, 159, 159, 160, 164, 171, 172, 174, 177, 184, 190, 191, 208, 216, 228, 233, 234, 236, 238, 248, 252, 256, 259, 262, 269, 271, 272, 276, 278, 282, 283, 283, 290, 292, 293, 294, 299, 299, 326, 337, 343, 345, 348, 355]}, "(ζ, ζ, 0)": {"ζ = 0": [0, 0, 0, 76, 76, 87, 87, 87, 90, 92, 92, 94, 94, 94, 99, 106, 106, 125, 130, 130, 139, 139, 157, 157, 163, 165, 172, 172, 172, 176, 176, 180, 185, 185, 216, 216, 219, 236, 236, 236, 236, 247, 257, 257, 264, 264, 268, 268, 269, 276, 277, 279, 287, 287, 295, 295, 295, 300, 305, 305, 315, 323, 335, 335, 351, 351], "ζ = 1/3*": [60, 66, 67, 69, 70, 75, 80, 81, 81, 85, 86, 90, 93, 94, 104, 106, 111, 111, 134, 135, 147, 149, 152, 156, 158, 159, 163, 170, 170, 172, 182, 184, 186, 190, 211, 214, 232, 233, 233, 236, 236, 240, 255, 256, 262, 264, 270, 272, 273, 276, 279, 280, 280, 284, 290, 291, 292, 292, 298, 299, 330, 332, 343, 344, 352, 353], "ζ = 1/2": [62, 64, 65, 71, 75, 76, 79, 80, 83, 89, 89, 93, 94, 94, 95, 106, 112, 113, 134, 137, 139, 152, 153, 159, 159, 160, 164, 171, 172, 174, 177, 184, 190, 191, 208, 216, 228, 233, 234, 236, 238, 248, 252, 256, 259, 262, 269, 271, 272, 276, 278, 282, 283, 283, 290, 292, 293, 294, 299, 299, 326, 337, 343, 345, 348, 355]}, "(0, 0, ζ)": {"ζ = 0": [0, 0, 0, 76, 76, 87, 87, 87, 90, 92, 92, 94, 94, 94, 99, 106, 106, 125, 130, 130, 139, 139, 157, 157, 163, 165, 172, 172, 172, 176, 176, 180, 185, 185, 216, 216, 219, 236, 236, 236, 236, 247, 257, 257, 264, 264, 268, 268, 269, 276, 277, 279, 287, 287, 295, 295, 295, 300, 305, 305, 315, 323, 335, 335, 351, 351], "ζ = 3/4*": [34, 34, 58, 75, 75, 84, 85, 86, 86, 89, 89, 92, 92, 100, 101, 103, 103, 120, 134, 134, 140, 140, 157, 157, 164, 168, 168, 168, 176, 179, 179, 183, 186, 186, 213, 217, 224, 234, 234, 237, 237, 250, 254, 254, 262, 263, 264, 264, 273, 273, 281, 284, 287, 287, 293, 295, 295, 297, 300, 300, 321, 324, 342, 342, 352, 352], "ζ = 3/2": [61, 61, 61, 61, 80, 80, 85, 85, 85, 85, 97, 97, 97, 97, 99, 99, 107, 107, 139, 139, 139, 139, 160, 160, 160, 160, 166, 166, 184, 184, 184, 184, 187, 187, 212, 212, 234, 234, 234, 234, 236, 236, 258, 258, 258, 258, 258, 258, 283, 283, 283, 283, 283, 283, 294, 294, 297, 297, 297, 297, 325, 325, 351, 351, 351, 351]}}, "density_of_states": {"bin_width_cm-1": 20, "percent_of_modes": [0, 0, 2, 8, 12, 5, 4, 6, 9, 5, 3, 8, 4, 11, 13, 1, 3, 6]}, "mean_frequency_cm-1": 198, "mean_frequency_by_element_cm-1": {"Ca": 176, "Au": 99, "Al": 243}, "debye_temperature_of_the_mean_frequency_K": 379, "widest_gap_cm-1": 15, "branch_groups": [{"branches": 34, "range_cm-1": [0, 193], "kinetic_energy_percent": {"Au": 50, "Al": 34, "Ca": 16}}, {"branches": 26, "range_cm-1": [208, 305], "kinetic_energy_percent": {"Al": 95}}, {"branches": 6, "range_cm-1": [315, 355], "kinetic_energy_percent": {"Al": 97}}], "zero_point_energy_meV_per_atom": 36.7, "vibrational_free_energy_meV_per_atom": {"50 K": 36, "100 K": 33, "200 K": 17, "298 K": -10, "600 K": -133, "1000 K": -356}, "vibrational_entropy_J_per_K_mol_atoms": {"50 K": 2.8, "100 K": 9.4, "200 K": 21.6, "298 K": 30.3, "600 K": 47.0, "1000 K": 59.5}, "isochoric_heat_capacity_J_per_K_mol_atoms": {"50 K": 5.9, "100 K": 13.7, "200 K": 20.7, "298 K": 22.9, "600 K": 24.4, "1000 K": 24.7}, "isochoric_specific_heat_at_298_K_J_per_g_K": 0.307, "mean_on_site_force_constant_N_per_m": {"Ca": 76, "Au": 139, "Al": 101}, "rms_displacement_along_one_axis_at_298_K_Å": {"Ca": 0.086, "Au": 0.075, "Al": 0.09}, "rms_displacement_along_one_axis_at_0_K_Å": {"Ca": 0.05, "Au": 0.032, "Al": 0.054}, "rms_displacement_by_axis_at_298_K_Å": {"Ca": {"c": 0.083, "perpendicular to c": 0.088}, "Au": {"c": 0.071, "perpendicular to c": 0.077}, "Al": {"c": 0.085, "perpendicular to c": 0.092}}}, "ground_state": {"method": "r²SCAN", "program": "dft", "energy_above_hull_meV_per_atom": 13, "magnetic_order": "none"}, "notes_on_the_results": {"notes": ["The zone's boundary is listed only where a wave doubles the cell. The softest mode there has 83% of its kinetic energy on Au and 15% on Al, and moves the atoms mostly perpendicular to c. Au moves furthest."]}, "run_times": {"this_property": ["r²SCAN single point, 57 runs: from 14 s (22 atoms, 6×6×6 k-mesh) to 2.6 min (44 atoms, 108 k-points) on 16 vCPUs, summing to 94 min.", "phonopy, phonon spectrum and thermal properties from given force constants (22 atoms): 2 s on 4 vCPUs (Intel Xeon).", "phonopy, phonon density of states from given force constants (22 atoms): 2 s on 4 vCPUs (Intel Xeon).", "phonopy, phonon dispersion from given force constants (22 atoms): 1 s on 4 vCPUs (Intel Xeon).", "Together these used 25 vCPU-hours."]}}